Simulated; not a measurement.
{"formula": "Ti4FeRh3", "space_group": "P4/mmm", "property": "magnetocrystalline anisotropy and orbital moments", "method": {"name": "r²SCAN with spin–orbit coupling, in the projected form, by second variation, summed by tetrahedra", "program": "dft", "known_error": "On 20 ferromagnetic metals in our tests, given their measured structures and orders, it had the measured easy direction for 16 and the anisotropy constant within a factor of two for 10, but another order can reverse its sign. r²SCAN has no unique form for spins that can tilt. On 60 random magnets with small cells, in the DFT code but with smearing, older PAW data and coarser k-meshes, the spin–orbit part in its multicollinear form, which we trust less, differed from the projected form's by a median of 21%, and had the other sign for 6. In the projected form, second variation came within 10% of self-consistent runs for 56 of the 58 of those that had both."}, "notes": ["The anisotropy is for 0 K, and includes the dipolar energy. We haven't tested the orbital moments against measurements.", "An element's sites are numbered as they come in the structure.", "The remaining notes are on the crystal's structure and ground state.", "r²SCAN puts the magnetic metals Cr, Fe and Co too low in energy beside many of their compounds, so one that has been made can seem unstable, most of all where that element is among its competing phases.", "r²SCAN can give a metal moments that are too large, or that the real one lacks, and can choose the wrong order."], "structure": {"cell": {"a": 2.977, "c": 12.962}, "sites": [["Ti", "2g", 0, 0, 0.1134], ["Ti", "2g", 0, 0, 0.3703], ["Fe", "1c", 0.5, 0.5, 0], ["Rh", "1d", 0.5, 0.5, 0.5], ["Rh", "2h", 0.5, 0.5, 0.2415]], "relaxed_in": "r²SCAN", "starting_structure": "a calculated one from the Alexandria database"}, "values": {"anisotropy_constant_MJ_per_m3": -0.05, "anisotropy_energy_meV_per_magnetic_atom": -0.036, "easy_plane_at_right_angles_to": "c", "direction_is_clear_of_the_k_point_error": false, "orbital_moments_μB": {"spins along c": {"Ti1": -0.01, "Ti2": 0.002, "Fe": 0.026, "Rh1": 0.004, "Rh2": 0.005}, "spins along [110]": {"Ti1": -0.009, "Ti2": -0.002, "Fe": 0.026, "Rh1": 0.01, "Rh2": 0.006}}}, "ground_state": {"method": "r²SCAN", "program": "dft", "energy_above_hull_meV_per_atom": 19, "magnetic_order": "ferrimagnetic"}, "notes_on_the_results": {"notes": ["Spin–orbit coupling is added to the collinear state by second variation. In r²SCAN the spin moments within atomic spheres are Ti1 −0.46, Ti2 −0.06, Fe 1.69, Rh1 −0.15, Rh2 0.06 μB. The magnetic atoms are taken to be those of Fe.", "The spins come out lying in the plane at right angles to c. Along c they cost 0.0360 meV per magnetic atom more, so K = −0.050 MJ/m³, to within about 0.026 from the k-points and how they are summed. K is too near its error, so which direction is easier isn't settled.", "In meV per magnetic atom, the energy along [110] less that along c is made of −0.0134 from spin–orbit coupling in second variation with smearing, −0.0072 from removing the smearing and −0.0155 from the dipolar fields between the atoms (without a sample's shape). Half the change in each element's spin–orbit energy is Ti −0.0043, Fe −0.0266, Rh +0.0181. That splits what two elements cause together equally between them, and would add up to the first part if second order were exact. The shares leave out what removing the smearing adds, so they are at best a rough guide to which element causes the anisotropy.", "Orbital moments are means over a site's atoms, projected on orthogonalised (Löwdin) atomic orbitals, in second variation, and positive where parallel to the atom's spin.", "The dipolar part is summed over the spin density of the run without spin–orbit coupling. It leaves out each atom's field on itself, taking an atom to be all the points that lie nearest to it. With touching spheres as the atoms, it would be −0.0154 meV per magnetic atom, in place of −0.0155.", "In its projected form, r²SCAN sees the spin density only along the direction that is being tested, so a tilt of the spins away from that direction has no exchange field.", "The finest k-mesh has 4,056 points. The directions' energies are summed on it by tetrahedra, which have no smearing but converge more slowly with the k-mesh. The density, the spin and orbital moments and the elements' shares have a Gaussian smearing of 0.1 eV. The PAW data and the cutoff, of 561 eV, are the defaults of the DFT code."]}, "run_times": {"this_property": ["r²SCAN single point (8 atoms, 507 k-points, spin-polarised): 27 s on 4 vCPUs (Intel Xeon).", "NumPy and SciPy, dipolar sum over the spin density: 4 s on 4 vCPUs (Intel Xeon).", "r²SCAN single point with force-theorem magnetic anisotropy, continued from the converged state (8 atoms, 507 k-points, 4,056-point k-mesh for the non-self-consistent bands, spin-polarised): 4.2 min on 4 vCPUs (Intel Xeon).", "Together these used 19 vCPU-minutes."]}}